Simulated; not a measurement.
{"formula": "La2Pt3Ga6", "space_group": "P-62m", "property": "electric field gradients and quadrupole couplings", "method": {"name": "r²SCAN", "program": "dft", "known_error": "These runs use's own PAW data, which differ from the ground state's."}, "notes": ["The gradients are for atoms at rest. Vzz is the tensor's principal value of largest size. A coupling is the size of eQVzz/h, for the isotope's tabulated quadrupole moment Q (Stone, IAEA, INDC(NDS)-0833, 2021). A site's number counts its element's sites in the structure's order.", "Spin–orbit coupling is left out, which can move the gradients at and beside Pt. In our tests it moved some heavy elements' by next to nothing, and Bi's in Bi₂Se₃ by over half.", "We haven't compared a gradient at Pt with measurement, so the known error doesn't cover it."], "caution": "Some of these results are doubtful; see the notes after them.", "values": {"sites": {"La": {"Vzz_1e21_V_per_m2": -7.87, "asymmetry": 0.0, "isotope": "139La", "quadrupole_coupling_size_MHz": 39.2, "highest_NQR_line_MHz": 8.4}, "Pt": {"Vzz_1e21_V_per_m2": 11.3, "asymmetry": 0.68, "Vzz_axis": "at right angles to c"}, "Ga1": {"Vzz_1e21_V_per_m2": 6.39, "asymmetry": 0.83, "isotope": "69Ga", "quadrupole_coupling_size_MHz": 26.4, "highest_NQR_line_MHz": 14.6}, "Ga2": {"Vzz_1e21_V_per_m2": 9.69, "asymmetry": 0.32, "isotope": "69Ga", "quadrupole_coupling_size_MHz": 40.1, "highest_NQR_line_MHz": 20.4}}}, "structure": {"cell": {"a": 7.699, "c": 4.297}, "sites": [["La", "2c", "1/3", "2/3", 0], ["Pt", "3g", 0.3657, 0, 0.5], ["Ga", "3f", 0.1914, 0, 0], ["Ga", "3g", 0.6947, 0, 0.5]], "relaxed_in": "r²SCAN", "starting_structure": "a calculated one from the Alexandria database"}, "ground_state": {"method": "r²SCAN", "program": "dft", "energy_above_hull_meV_per_atom": 78, "magnetic_order": "none"}, "notes_on_the_results": {"notes": ["By Löwdin's projections in the DFT code, Pt's d orbitals hold 8.99 electrons, and dxy + dx²−y² − (dxz + dyz)/2 − dz² is −0.03, with z along the axis of Vzz. These counts move charge from anions to cations, so they compare only between sites with like neighbours, and to about 0.03 electron. A positive imbalance makes Vzz more positive, but uneven p orbitals, which aren't counted, often outweigh it.", "The gradient at Pt is what is left of large parts that cancel.", "At La, Ga1 and Ga2, a coarser mesh of k-points may change the gradient by up to a quarter, or by 0.04 × 10²¹ V/m² where it is small.", "Where the asymmetry is near 1, Vzz's sign and axis say little."]}, "run_times": {"this_property": ["r²SCAN single point with electric field gradients (11 atoms, 1,215 k-points): 70 s on 4 vCPUs (Intel Xeon).", "r²SCAN single point with electric field gradients on a coarser k-mesh as a check (11 atoms, 588 k-points): 48 s on 4 vCPUs (Intel Xeon).", "r²SCAN single point (11 atoms, 588 k-points): 67 s on 4 vCPUs (Intel Xeon).", "Together these used 12 vCPU-minutes."]}}